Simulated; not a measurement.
{"formula": "Cs3LiIrO4", "space_group": "C2/c", "property": "Mössbauer parameters", "of": {"nucleus": "193Ir"}, "method": {"name": "r²SCAN", "program": "dft", "known_error": "These runs use the DFT code's usual PAW data, as the ground state did."}, "notes": ["The hyperfine field rests on the calculated magnetic order, leaves out its orbital and dipolar parts, which can be as large, and isn't given as a value. It has hardly been tested at this nucleus, and may be several times off.", "Spin–orbit coupling is left out, which can move the gradients at and beside Ir. In our tests it moved some heavy elements' by next to nothing, and Bi's in Bi₂Se₃ by over half.", "The gradients are those of the magnetic state, whose order, uneven filling of the orbitals or slight distortion can give a site a gradient or an asymmetry that the structure's symmetry forbids.", "The gradient at Ir depends on how its open d shell is filled, which spin–orbit coupling, left out here, can change. In our tests on four salts of Fe with nearly degenerate d orbitals, the splittings were mostly 1.6 to 3 times too large.", "The remaining notes are on the crystal's structure and ground state.", "With spin–orbit coupling a gap in r²SCAN is usually too narrow, so it needn't be nearer the real one than the gap without.", "The magnetic orders were compared without spin–orbit coupling, which is strong on Ir, and can change which is lowest.", "r²SCAN can choose the wrong magnetic order, or give one to a crystal that really has none."], "caution": "The crystal's structure or ground state is in some doubt; see the notes after the results.", "structure": {"cell": {"a": 11.192, "b": 10.685, "c": 6.44, "beta": 106.14}, "sites": [["Cs", "4e", 0, 0.094, 0.25], ["Cs", "8f", 0.1567, 0.4114, 0.4736], ["Li", "4e", 0, 0.7681, 0.25], ["Ir", "4c", 0.25, 0.25, 0], ["O", "8f", 0.0943, 0.3185, 0.0141], ["O", "8f", 0.1579, 0.1451, 0.7683]], "relaxed_in": "r²SCAN", "starting_structure": "a calculated one from the Open Quantum Materials Database"}, "values": {"sites": {"Ir": {"isomer_shift_mm_per_s": 1.79, "quadrupole_splitting_mm_per_s": 7.97, "Vzz_1e21_V_per_m2": 51.6, "asymmetry": 0.12, "Vzz_axis": "at 90° to its shortest bond (to O)", "contact_hyperfine_field_T": null}}}, "ground_state": {"method": "r²SCAN", "program": "dft", "energy_above_hull_meV_per_atom": 0, "magnetic_order": "antiferromagnetic"}, "notes_on_the_results": {"notes": ["The parameters are for atoms at rest. Velocities are for the γ ray of 73 keV. The splitting has the sign of eQVzz, for the ground level's tabulated quadrupole moment Q of +751 mb (Stone, IAEA, INDC(NDS)-0833, 2021).", "At Ir the calculation gives a contact hyperfine field of size 81.6 T.", "By Löwdin's projections in the DFT code, Ir's d orbitals hold 6.94 electrons, and dxy + dx²−y² − (dxz + dyz)/2 − dz² is −0.73, with z along the axis of Vzz. These counts move charge from anions to cations, so they compare only between sites with like neighbours, and to about 0.03 electron. A positive imbalance makes Vzz more positive, but uneven p orbitals, which aren't counted, often outweigh it.", "The isomer shift is against Ir metal, from the density at the nucleus by a straight line that is fitted to the measured shifts of 7 sites. So few sites make the known error itself unsure, and five of them are complex ions, which we calculated in salts of our own choice.", "The remaining notes are on the crystal's structure and ground state.", "Without a U, the gap in r²SCAN of a compound with moments on an open d shell can be several times too narrow."]}, "run_times": {"this_property": ["r²SCAN single point with electric field gradients (18 atoms, 120 k-points, spin-polarised): 7.3 min on 4 vCPUs (Intel Xeon).", "r²SCAN single point (18 atoms, 120 k-points, spin-polarised): 1.7 min on 16 vCPUs (Intel Xeon).", "Together these used 57 vCPU-minutes."]}}